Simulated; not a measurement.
{"formula": "Cu2MoS4", "space_group": "P-42m", "property": "point defect", "of": {"defect": "Cu vacancy"}, "method": {"name": "HSE06 supercell at one k-point, with the atoms held where r²SCAN+rVV10 left them after a search in PBEsol, and corrected for its size", "program": "VASP 6.6.1, with our DFT code for the band gap and the permittivities, and pydefect 0.10.1 for the correction"}, "notes": ["Charges from +3 to −1 were calculated, in a supercell of 56 atoms whose images lie 10.7 Å apart. There, at one mean-value k-point, away from Γ, VASP relaxed eleven defect structures with PBEsol, and then, with r²SCAN+rVV10, the best at each charge that the defect held. A relaxation stops, often at its first step in the second functional, once it is predicted to gain under 4 meV more in the first or 8 meV in the second, and that gain is counted. One that runs out of steps may have up to 50 meV left. The size correction (after Kumagai and Oba) uses a static permittivity of 5.0 to 7.7 by axis.", "The remaining notes are on the crystal's structure and ground state.", "r²SCAN+rVV10 puts Cu's and Ag's filled d levels too high, so such a compound's gap is typically 0.6 to 1.1 eV too narrow, and can close."], "caution": "Some of these results are doubtful; see the notes after them.", "structure": {"cell": {"a": 5.36, "c": 5.166}, "sites": [["Cu", "2e", 0.5, 0, 0], ["Mo", "1a", 0, 0, 0], ["S", "4n", 0.2404, 0.2404, 0.2494]], "relaxed_in": "r²SCAN+rVV10", "starting_structure": "a calculated one from the Alexandria database"}, "values": {"host_band_gap_eV": 1.83, "stable_charges": [0, -1], "transition_levels": [{"charges": "0/-1", "above_valence_band_eV": null, "below_conduction_band_eV": null}]}, "ground_state": {"method": "r²SCAN+rVV10", "program": "our DFT code", "energy_above_hull_meV_per_atom": 75, "magnetic_order": "none"}, "notes_on_the_results": {"notes": ["VASP then ran HSE06 on three of the defect's structures and on the perfect cell, with the atoms held. Those are the states that were stable in r²SCAN or might become so, and the hybrid hasn't tested any other charge. The valence-band top is the perfect cell's highest level, moved by r²SCAN's step from its k-point to the true top, and the gap of 1.8 eV is HSE06's by our DFT code.", "A carrier that is widely spread in r²SCAN isn't shown to be localised in the hybrid. In so small a cell its exchange with itself and the size correction then make its level too deep, so that isn't settled. In our tests such acceptors came out 0.15 to 0.35 eV deeper than measured.", "As the Fermi level rises through the gap, the defect's charge goes from 0 to −1. (0/−1) isn't settled, and came out 0.38 eV above the valence-band top and 1.44 eV below the conduction-band bottom. No positive state was found to be stable in the gap (though the crossing (+1/0) lies only 0.17 eV inside the valence band).", "Counting from the valence-band top, the study from r²SCAN+rVV10's energies, in the same gap, has (0/−1) at 0.19 eV. Not all of that study's levels are settled.", "At a charge of −1, its 4 nearest S (at first 2.29 Å away) move by under 0.05 Å on average, and its 2 nearest Mo (at first 2.68 Å away) move by under 0.05 Å on average. At a charge of 0, with one unpaired electron, its 4 nearest S (at first 2.29 Å away) move by under 0.05 Å on average, and its 2 nearest Mo (at first 2.68 Å away) move about 0.05 Å inwards.", "The remaining notes are on the crystal's structure and ground state.", "Another structure of this formula, one built by analogy with a form of Cu₂WS₄, in space group I-42m, lies 7 meV per atom below the crystal."], "on_the_method": {"known_error": "This sort of defect wasn't checked systematically, but donors' levels deeper than 0.1 eV were 0.3 eV from measured ones on average, and anion vacancies' 0.5 eV."}}, "run_times": {"this_property": ["Our DFT code, r²SCAN single point, 2 runs (7 atoms): 6 s (54 k-points) and 12 s (250 k-points) on 4 vCPUs (AMD EPYC).", "Our DFT code, r²SCAN single point with band energies, 2 runs (7 atoms, 54 k-points): 8 s (bands at 62 k-points) and 10 s (bands at 24 k-points) on 4 vCPUs (AMD EPYC).", "Our DFT code, HSE06 single point with band energies (7 atoms, 108 k-points, bands at 7 k-points): 61 s on 16 vCPUs (AMD EPYC).", "Our DFT code, r²SCAN single point with band energies (7 atoms, 128 k-points, bands at 4 k-points): 7 s on 4 vCPUs (Intel Xeon).", "Our DFT code, r²SCAN DFPT Γ-point phonons, permittivity and Born charges with their ground state (7 atoms, 96 k-points, further k-points of its own for the field's response): 15 s on 16 vCPUs (AMD EPYC).", "pydefect, finite-size charge corrections, 17 runs: 2 to 4 s each on 4 vCPUs, summing to 43 s.", "Its runs, timed or not, include those on the perfect crystal, and the semilocal search for the defect's structures."]}}